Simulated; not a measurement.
{"formula": "Ba3LaScS6", "space_group": "R-3c", "property": "spin–orbit splittings at the band edges", "method": {"name": "r²SCAN with spin–orbit coupling", "program": "dft", "known_error": "In our tests on 11 semiconductors with no atom heavier than tellurium, r²SCAN's split-off energies were typically 5% under the measured ones (in Carrier and Wei, arXiv:cond-mat/0403409), while its gaps are usually too narrow, and its spin splittings have had only one test against measurement (Sakano et al., arXiv:1205.3005)."}, "notes": ["The bands, and so the gap, were made self-consistent with spin–orbit coupling, with no atom moved.", "The crystal has an inversion, which with time reversal keeps every level twofold, so no band's spins are split.", "Coordinates of k are in the reciprocal axes of the conventional cell.", "The remaining notes are on the crystal's structure and ground state.", "The gap in r²SCAN+rVV10 is typically 20 to 30% too narrow, by our tests."], "structure": {"cell": {"a": 12.09, "c": 14.207}, "sites": [["Ba", "18e", 0.3749, 0, 0.25], ["La", "6a", 0, 0, 0.25], ["Sc", "6b", 0, 0, 0], ["S", "36f", 0.0241, 0.1827, 0.3899]], "relaxed_in": "r²SCAN+rVV10", "starting_structure": "a guess, made by putting other elements into another crystal's structure, and relaxing or resizing it with learned potentials"}, "values": {"r²SCAN_gap_without_the_coupling_eV": 2.39, "r²SCAN_gap_with_the_coupling_eV": 2.36, "valence_top_at": "Γ", "conduction_bottom_at": "near k = (0.33, 0.33, 0)", "valence_split_off_energy_eV": 0.12, "valence_spin_splitting_meV": 0, "valence_spin_splitting_coefficient_α_eV_Å": 0, "conduction_spin_splitting_meV": 0, "conduction_spin_splitting_coefficient_α_eV_Å": 0}, "ground_state": {"method": "r²SCAN+rVV10", "program": "dft", "energy_above_hull_meV_per_atom": 0, "magnetic_order": "none"}, "notes_on_the_results": {"notes": ["Without the coupling, the valence edge at Γ has three levels within 18 meV. With it, the second pair of levels there lies 10 meV lower than the first, and the third 122 meV lower. That fits one threefold level which the crystal field has split, with a split-off energy of 116 meV, though the levels' orbitals weren't examined.", "Without the coupling, the conduction edge isn't a threefold level that lies clear of the other bands, so it gets no split-off energy."]}, "run_times": {"this_property": ["r²SCAN single point, 2 runs (22 atoms): 15 s (3×3×3 k-mesh) and 33 s (80 k-points) on 4 vCPUs (AMD EPYC).", "r²SCAN single point with band energies, 3 runs (22 atoms, 3×3×3 k-mesh): from 11 s (bands at 19 k-points) to 14 s (bands at 27 k-points) on 16 vCPUs (AMD EPYC), summing to 38 s.", "r²SCAN+SOC single point with band energies (22 atoms, 3×3×3 k-mesh, with a search for the band edges over many further k-points): 22 s on 16 vCPUs (AMD EPYC).", "Together these used 19 vCPU-minutes."]}}